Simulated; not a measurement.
{"formula": "ZrNb5Ru6", "space_group": "P2/m", "property": "Bader charges", "method": {"name": "r²SCAN, with Bader's analysis of the density", "program": "our DFT code", "known_error": "In our tests on over 100 crystals, our DFT code's and VASP's mean charges of an element differed by 0.01 e in the median, and by about 0.3 e at most, in perchlorates, where our DFT code's match a calculation with all the electrons."}, "notes": ["Sites are numbered by element in the order of the structure's list, and are given only where an element's atoms differ by 0.05 e or more.", "A Bader charge is not an oxidation state: in a salt it's usually smaller, and in an alloy it also counts how the atoms share the space.", "Our own script averages the atoms' charges, and gives any maximum of the density on a bond between two like atoms of a non-metal or metalloid to those atoms.", "Electrons between the atoms, as in an electride, count as an atom's unless the density has a maximum there."], "caution": "The crystal's structure or ground state is in some doubt; see the notes after the results.", "values": {"mean_charges_e": {"Zr": 1.57, "Nb": 1.1, "Ru": -1.18}, "charges_of_unlike_sites_e": {"Nb1": 1.22, "Nb2": 1.05, "Nb3": 1.1, "Ru1": -1.15, "Ru2": -1.2}, "mean_basin_volumes_Å3": {"Zr": 12.0, "Nb": 13.5, "Ru": 18.8}}, "structure": {"cell": {"a": 4.513, "b": 6.209, "c": 7.058, "beta": 103.7}, "sites": [["Zr", "1a", 0, 0, 0], ["Nb", "1b", 0, 0.5, 0], ["Nb", "2m", 0.3596, 0, 0.6506], ["Nb", "2n", 0.3596, 0.5, 0.6525], ["Ru", "2j", 0.5, 0.2559, 0], ["Ru", "4o", 0.1224, 0.2533, 0.3166]], "relaxed_in": "r²SCAN", "starting_structure": "a calculated one from the Alexandria database"}, "ground_state": {"method": "r²SCAN", "program": "our DFT code", "energy_above_hull_meV_per_atom": 47, "magnetic_order": "antiferromagnetic"}, "notes_on_the_results": {"notes": ["The remaining notes are on the crystal's structure and ground state.", "DFT often gives a metal weak moments that the real one lacks, so this one's may not be real."]}, "run_times": {"this_property": ["Our DFT code, r²SCAN single point with Bader charges (24 atoms, 240 k-points, spin-polarised): 4.3 min on 16 vCPUs (Intel Xeon)."]}}